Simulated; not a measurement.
{"formula": "ScTi2SnN", "space_group": "P4/mmm", "property": "electric field gradients and quadrupole couplings", "method": {"name": "r²SCAN", "program": "dft", "known_error": "In our tests on 74 crystals, none a known magnet or with a U, 83 quadrupole couplings lay typically 10% from the measured ones, but small ones can be far off, and in four salts with nearly degenerate d orbitals Fe's Mössbauer splittings were mostly 1.6 to 3 times too large."}, "notes": ["The gradients are for atoms at rest. Vzz is the tensor's principal value of largest size. A coupling is the size of eQVzz/h, for the isotope's tabulated quadrupole moment Q (Stone, IAEA, INDC(NDS)-0833, 2021).", "Spin–orbit coupling is left out, which can move the gradients at and beside Sn. In our tests it moved some heavy elements' by next to nothing, and Bi's in Bi₂Se₃ by over half.", "The gradients are those of the magnetic state, whose order, uneven filling of the orbitals or slight distortion can give a site a gradient or an asymmetry that the structure's symmetry forbids. Where it makes a site's atoms differ, the largest is given. An NQR line leaves out the hyperfine field of that order, which would split it.", "The remaining notes are on the crystal's structure and ground state.", "r²SCAN can give a metal moments that are too large, or that the real one lacks, and can choose the wrong order."], "caution": "Some of these results are doubtful; see the notes after them.", "values": {"sites": {"Sc": {"Vzz_1e21_V_per_m2": -5.28, "asymmetry": 0.03, "Vzz_axis": "along c (towards a neighbouring N)", "isotope": "45Sc", "quadrupole_coupling_size_MHz": 28.1, "highest_NQR_line_MHz": 6.02}, "Ti": {"Vzz_1e21_V_per_m2": -9.17, "asymmetry": 0.08, "isotope": "49Ti", "quadrupole_coupling_size_MHz": 54.7, "highest_NQR_line_MHz": 11.7}, "Sn": {"Vzz_1e21_V_per_m2": 3.31, "asymmetry": 0.23}, "N": {"Vzz_1e21_V_per_m2": 1.34, "asymmetry": 0.06, "isotope": "14N", "quadrupole_coupling_size_MHz": 0.665, "highest_NQR_line_MHz": 0.508}}}, "structure": {"cell": {"a": 4.171, "c": 4.521}, "sites": [["Sc", "1a", 0, 0, 0], ["Ti", "2e", 0, 0.5, 0.5], ["Sn", "1c", 0.5, 0.5, 0], ["N", "1b", 0, 0, 0.5]], "relaxed_in": "r²SCAN", "starting_structure": "a calculated one from the Alexandria database"}, "ground_state": {"method": "r²SCAN", "program": "dft", "energy_above_hull_meV_per_atom": 103, "magnetic_order": "antiferromagnetic"}, "notes_on_the_results": {"notes": ["At Ti, Sn and N, a coarser mesh of k-points may change the gradient by up to a quarter, or by 0.04 × 10²¹ V/m² where it is small."]}, "run_times": {"this_property": ["r²SCAN single point with electric field gradients, 2 runs (10 atoms, spin-polarised): 68 s (1,152 k-points) and 3.0 min (2,400 k-points) on 16 vCPUs (Intel Xeon)."]}}